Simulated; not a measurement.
{"formula": "MgPt2Zn", "space_group": "Cmmm", "property": "plasma frequency and Fermi velocity", "method": {"name": "r²SCAN", "program": "The DFT code and BoltzTraP2 26.3.1", "known_error": "In our tests on 28 metals, its plasma frequencies missed the measured ones by 13% in the median and were mostly too high, most of all in the magnets Fe and FeSn, at 1.7 and 2.6 times the measured."}, "notes": ["BoltzTraP2 interpolated the bands from 553 irreducible k-points. The sums over the Fermi surface are at 300 K, without spin–orbit coupling. The plasma frequency is Drude's, unscreened. All electrons are taken to have one mean free path λ, which isn't calculated. Correlations that make electrons heavier are left out."], "caution": "The crystal's structure or ground state is in some doubt; see the notes after the results.", "values": {"plasma_frequency_eV": 7.27, "rms_fermi_velocity_1e5_m_per_s": 11.9, "resistivity_times_mean_free_path_1e-16_ohm_m2": 11.7, "lowest_plasma_frequency_eV": 6.55, "highest_plasma_frequency_eV": 8.38, "resistivity_times_mean_free_path_along_best_axis_1e-16_ohm_m2": 8.76, "resistivity_times_mean_free_path_along_worst_axis_1e-16_ohm_m2": 14.4}, "structure": {"cell": {"a": 5.805, "b": 6.946, "c": 2.919}, "sites": [["Mg", "2a", 0, 0, 0], ["Pt", "4f", 0.25, 0.25, 0.5], ["Zn", "2b", 0.5, 0, 0]], "relaxed_in": "r²SCAN", "starting_structure": "a calculated one from the Alexandria database"}, "ground_state": {"method": "r²SCAN", "program": "dft", "energy_above_hull_meV_per_atom": 10, "magnetic_order": "none"}, "notes_on_the_results": {"notes": ["The plasma frequency is 8.38 eV along b, 6.73 along c and 6.55 along a, with a root mean square of 7.27. On their own k-mesh, these sums have 0.21 states per eV and atom at the Fermi level.", "The resistivity times λ is 8.76 × 10⁻¹⁶ Ω m² along b, 13.8 along c and 14.4 along a, with a harmonic mean of 11.7.", "The remaining notes are on the crystal's structure and ground state.", "The crystal lies 10 meV per atom above another structure of this formula, one from OQMD in space group I4/mmm."]}, "run_times": {"this_property": ["r²SCAN single point with band energies, 3 runs (4 atoms, 792 k-points): from 15 s (bands at 320 k-points) to 20 s (bands at 553 k-points) on 4 vCPUs (Intel Xeon), summing to 52 s.", "BoltzTraP2, band interpolation and Boltzmann transport, 2 runs (4 atoms, 4 bands): 10 s (204 irreducible k-points) and 12 s (553 irreducible k-points) on 4 vCPUs (AMD EPYC).", "Together these used 4.9 vCPU-minutes."]}}